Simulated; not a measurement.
{"formula": "Sr3Ir2Sn4", "space_group": "C2/m", "property": "relaxed structure and formation energy", "method": {"name": "r²SCAN", "program": "dft", "known_error": "On alloys and other crystals with few anions or none in our tests, it missed measured formation enthalpies by 0.05 eV per atom and volumes by 1.5% on average. Its competing phases and elements may have used any of our builds. Put on one zero, their energies agreed within 0.13 meV per atom in nine of ten, but about one magnetic run in fifty ended in another state."}, "notes": ["A learned potential took the relaxation's first steps, and DFT finished it. No distortion of lower symmetry was looked for, except any that an order of spins or orbitals brings, so the crystal may be unstable against one.", "The values with spin–orbit coupling rest on a further run, with no atom moved. All the others leave it out.", "The hull is built from a list of measured and predicted phases of these elements, in the same method. Most of those were relaxed by a learned potential and then loosely by DFT, which in a few left the potential's cell as it was.", "In our tests the cohesive energies of 22 transition metals missed by 0.4 eV per atom on average, and a compound carries its elements' errors in proportion.", "The states at the Fermi level are averaged over about 0.1 eV.", "A label such as Sr1 counts that element's sites, in the structure's order.", "The formation energy is relative to fcc Sr (ferromagnetic in r²SCAN, unlike the real metal; the moments lower that metal by about 8 meV per Sr atom), fcc Ir and grey Sn.", "Our list of phases has no other structure of this formula, so none was compared.", "r²SCAN puts grey tin, the reference for Sn, about 0.1 eV per atom too far below white tin, the metal (against the real difference in Mehl et al., arXiv:2010.07168). So a metal's formation energy can be about 0.1 eV too high for each Sn atom, as our fit to measured intermetallics also finds, with a wide scatter. That changes its energy above the hull only where elemental Sn is a competing phase."], "values": {"formation_energy_eV_per_atom": -0.604, "energy_above_hull_meV_per_atom": 48, "cohesive_energy_eV_per_atom": 4.23, "band_gap_eV": 0.0, "states_at_fermi_level_per_eV_per_atom": 0.51, "unenhanced_sommerfeld_coefficient_mJ_per_K2_per_mol_of_atoms": 1.21, "density_g_per_cm3": 7.6, "volume_Å3_per_atom": 27.25, "magnetic_order": "none", "formation_energy_with_spin_orbit_eV_per_atom": -0.597, "band_gap_with_spin_orbit_eV": 0.0, "states_at_fermi_level_with_spin_orbit_per_eV_per_atom": 0.52, "dimensions_of_bonding": 3, "is_polar": false, "nearest_neighbours_Å": {"Ir–Sn": 2.62, "Sr–Ir": 3.27, "Sr–Sn": 3.43}, "neighbours": {"Sr1": "8 Sn (4 at 3.43, 2 at 3.52 and 2 at 3.68 Å) and 4 Sr at 4.10 Å", "Sr2": "4 Ir (1 at 3.27, 2 at 3.41 and 1 at 3.62 Å), 8 Sn at 3.44 to 3.62 Å and 3 Sr (1 at 3.80 and 2 at 4.10 Å)", "Ir": "4 Sn (1 at 2.62, 2 at 2.63 and 1 at 2.65 Å), 4 Sr (1 at 3.27, 2 at 3.41 and 1 at 3.62 Å) and 2 Ir at 3.30 Å", "Sn1": "3 Ir (2 at 2.63 and 1 at 2.65 Å), 6 Sr at 3.50 to 3.62 Å and 1 Sn at 3.50 Å", "Sn2": "1 Ir at 2.62 Å, 2 Sn at 3.06 Å and 6 Sr at 3.43 to 3.68 Å"}, "lowest_mixture_of_other_formulas": [{"formula": "Sr3Ir4Sn4", "space_group": "I-43m", "share_of_atoms": 0.407, "formation_energy_eV_per_atom": -0.583, "structure_is_from": "the Materials Project"}, {"formula": "SrSn", "space_group": "Cmcm", "share_of_atoms": 0.296, "formation_energy_eV_per_atom": -0.795, "structure_is_from": "the Materials Project"}, {"formula": "SrIrSn2", "space_group": "Cmcm", "share_of_atoms": 0.296, "formation_energy_eV_per_atom": -0.606, "structure_is_by_analogy": true}], "energy_above_that_mixture_meV_per_atom": 48}, "structure": {"cell": {"a": 11.948, "b": 4.727, "c": 8.961, "beta": 104.25}, "sites": [["Sr", "2a", 0, 0, 0], ["Sr", "4i", 0.388, 0, 0.3084], ["Ir", "4i", 0.3009, 0, 0.6267], ["Sn", "4i", 0.11, 0, 0.402], ["Sn", "4i", 0.2855, 0, 0.9138]], "relaxed_in": "r²SCAN", "before_relaxation": {"source": "a calculated one from the Alexandria database", "space_group": "C2/m", "cell": {"a": 11.884, "b": 4.787, "c": 9.004, "beta": 104.14}, "sites": [["Sr", "2a", 0, 0, 0], ["Sr", "4i", 0.3878, 0, 0.3077], ["Ir", "4i", 0.3029, 0, 0.6255], ["Sn", "4i", 0.1076, 0, 0.4023], ["Sn", "4i", 0.2844, 0, 0.9123]]}}, "notes_on_the_results": {"notes": ["No lower state came from starting with parallel or opposed spins."]}, "run_times": {"relaxation_and_ground_state": ["The learned potential PET-MAD, first guess at the structure, which DFT may not use (9 atoms): 18 s on 4 vCPUs (AMD EPYC).", "r²SCAN single point, 4 runs (9 atoms): from 14 s (162 k-points, light settings) to 19 s (192 k-points, light settings) on 4 vCPUs (AMD EPYC), summing to 64 s.", "r²SCAN single point, 8 runs: from 11 s (9 atoms, 162 k-points, spin-polarised, light settings) to 28 s (18 atoms, 96 k-points, spin-polarised, light settings) on 16 vCPUs (AMD EPYC), summing to 2.3 min.", "r²SCAN relaxation (9 atoms, 192 k-points, 7 steps): 14 s on 16 vCPUs (AMD EPYC).", "r²SCAN single point with band energies (9 atoms, 200 k-points, bands at 282 k-points): 13 s on 16 vCPUs (AMD EPYC).", "r²SCAN single point with density of states (9 atoms, 100 k-points, 800-point k-mesh for the density of states): 15 s on 16 vCPUs (AMD EPYC).", "r²SCAN+SOC single point with density of states (9 atoms, 100 k-points, 800-point k-mesh for the density of states): 49 s on 16 vCPUs (AMD EPYC).", "Together these used 66 vCPU-minutes."]}}